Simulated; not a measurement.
{"molecule": "ScCp2(SiH3)", "what": "How bis(cyclopentadienyl)(silyl)scandium ionises, takes up an electron and breaks into ions, in the gas", "formula": "C10H13ScSi", "ligands": {"Cp": "cyclopentadienyl", "SiH3": "silyl"}, "about": "Each species is calculated as one molecule in vacuum, in its lowest form found. Molecules are chosen to fill series, and some have never been made.", "series": ["The ions of MCp2(SiH3), in the gas", "The ions of ScCp2X, in the gas", "The ions of ScCp₃₋ₙ(SiH3)ₙ, in the gas", "Ions by the loss of Cp from MCp2(SiH3), in the gas", "Ions by the loss of Cp from ScCp2X, in the gas", "Ions by the loss of SiH3 from MCp2(SiH3), in the gas", "Ions by the loss of X from ScCp2X, in the gas"], "method": {"program": "PySCF 2.15.1, with density fitting. Our own code converges most of its orbitals, by direct minimisation, moves the atoms, and does some of its sums in a faster order.", "structures": "Relaxed in ωB97X-D3(BJ) and def2-TZVP (def2-SVP on C and H past 12 atoms), with core potentials beyond Kr, and with diffuse s and p functions for an anion. Differences of its forces gave the harmonic vibrations. Hirshfeld's charges and spins rest on spherical, spin-restricted Hartree–Fock atoms in their ground configurations, with fractional fillings.", "search": "A neutral's shapes, conformers and spins were searched with the learned potential OrbMol-v2, and then with DFT. Each ion was relaxed in its likely spins, first in def2-SVP, from the neutral's structure, from forms that the potential proposed and, with up to 8 atoms, from stretched and bent ones. It's the lowest form that any start reached, even if its bonds changed. Other isomers weren't searched for, and may lie lower. For ScCp2(SiH3)⁺, a low form with other bonds that the search had passed over was then tried in ωB97M-V. Whatever its spin, such a further form is given only if, with the shared terms, it's over 0.05 eV below the first in ωB97M-V, and below it in another functional too.", "energies": "Differences of single points on those structures, with all electrons and scalar relativity (X2C), in x2c-TZVPPall with diffuse s, p and d functions (on H, x2c-TZVPall with a diffuse s). Each electronic state is the lowest found in ωB97X-D3(BJ), and the other methods start from it. Open shells are unrestricted, and so is a singlet where that was found to lower it. The main method is ωB97M-V, whose VV10 term is added after convergence, and B2GP-PLYP is a double hybrid. Each species has the spin that is lowest in ωB97M-V, unless all three other functionals put another lower. PBE0, and r²SCAN more so, tend to spread a hole or an extra electron too widely, which makes such ions too stable. An anion counts only if it holds its electron, in ωB97M-V and at its own structure, since the energy of one that doesn't depends on the basis.", "shared_terms": "Every method's value includes the same spin–orbit shift, from two-component X2C with Boettger's screening, in a split-valence basis, with 30% exact and 70% non-collinear Slater exchange, whose spin part is scaled where a transition metal's spin would otherwise change. In tests that scaling itself lowered a state by up to 0.14 eV (2% of an ionisation energy), and which states had it isn't recorded. The shift can also miss much of a degenerate level's lowering, which matters most in small radicals of heavy metals. Adiabatic values and thresholds are for 0 K, with the same unscaled zero-point energies. Vertical ones have none. An affinity is positive where the anion lies below the neutral.", "neutrals_whose_search_was_refined_in_PBE0-D3(BJ)_in_dft": ["ScCp2(SiH3)", "Cp", "ScCp2", "SiH3"]}, "checks_against_measurements": ["On 24 measured vertical ionisation energies of transition metals' compounds (d⁰ and d¹⁰ halides and oxides, metallocenes and two carbonyls), ωB97M-V is off by a mean of 0.22 eV (2.3%), which passes the limit of 5% that was set beforehand, as do its trends. It had no case like this one, so this counts as unchecked.", "On 23 measured adiabatic ionisation energies of transition metals' compounds (small oxides, carbonyls, Cp compounds and three monofluorides), ωB97M-V is off by a mean of 0.22 eV (2.9%), which passes the limit of 5% that was set beforehand, as do its trends. It had no case like this one, so this counts as unchecked.", "On 36 measured adiabatic electron affinities of transition metals' compounds (mostly oxides and carbonyls, with only two halides), ωB97M-V is off by a mean of 0.20 eV (9.8%), which passes the limit of 12% that was set beforehand, as do its trends. It had no case like this one, so this counts as unchecked.", "On 14 measured vertical detachment energies (two thirds of them of metal halides' closed-shell anions), ωB97M-V is off by a mean of 0.13 eV (2.7%), but that is too few to judge. It gave no value for 1 more. Its mean signed error is -2.0%, and its largest is 0.22 eV. Its differences between related molecules are 17% off, and 5 of the 5 that are clearly not zero have the right sign. The other methods' mean errors are PBE0-D3(BJ) 11.1% on 14, r²SCAN-D4 15.0% on 14, B2GP-PLYP-D3(BJ) 5.4% on 14, CCSD(T) 1.2% on 14.", "On 16 measured thresholds of dissociative ionisation (of halomethanes, three hydrides and three carbonyls), ωB97M-V is off by a mean of 0.25 eV (2.1%), which passes the limit of 3% that was set beforehand, as do its trends. It had no case like this one, so this counts as unchecked.", "Vertical affinities and the other thresholds have no check of their own."], "check_of_the_search": "120 of these molecules, of up to 25 atoms, were drawn at random and calculated again from other starts, with twice the search. Of 63 main-group ones, 59 kept their ionisation energies and adiabatic affinity within 0.05 eV (about 0.5% of an ionisation energy), and in 1 a value changed by over 0.2 eV or only one search found the ion. Of 57 with a transition metal, 54 kept their ionisation energies and adiabatic affinity within 0.05 eV (about 0.5% of an ionisation energy), and in none a value changed by over 0.2 eV or only one search found the ion.", "check_in_a_second_code": "Psi4 1.11 repeated ωB97M-V's single points for 56 small molecules drawn at random, from its own first guess and with no search for the electronic state. Of 99 adiabatic ionisation energies and affinities, 88 agree within 0.02 eV (about 0.2% of an ionisation energy, or 1% of an affinity), and 9 differ by over 0.1 eV. In 8 of those Psi4's total energies are the higher, as they would be if it stopped in a higher state. The median difference is 0.3 meV. ", "doubts": ["Some of these results are doubtful; see the notes after them."], "ionisation": {"vertical_ionisation_energy": {"eV": {"ωB97M-V": 7.7, "PBE0-D3(BJ)": 7.48, "r²SCAN-D4": 7.43, "B2GP-PLYP-D3(BJ)": 7.55}, "agreement": "They agree on its sign, and span 0.27 eV (4% of ωB97M-V's).", "of_which_eV": {"spin–orbit": 0.0}}, "adiabatic_ionisation_energy": {"the_ion_is": "rearranged", "eV": {"ωB97M-V": 7.05, "PBE0-D3(BJ)": 6.89, "r²SCAN-D4": 6.84, "B2GP-PLYP-D3(BJ)": 6.92}, "agreement": "They agree on its sign, and span 0.21 eV (3% of ωB97M-V's).", "of_which_eV": {"zero-point": 0.02, "spin–orbit": 0.0}}, "the_ion's_relaxation_from_the_neutral's_structure_in_ωB97M-V_eV": -0.68, "the_orbital_that_is_emptied_in_ωB97M-V": {"percent_on": {"Si 3p": 56, "Sc 3d": 16, "H 1s": 10, "Si 3s": 6, "Sc 4s": 5}, "rms_radius_Å": 1.8, "without_that_electron_it_is_a": "doublet"}, "notes": ["ScCp2(SiH3)⁺ has 1 new Sc–H contact at a bonding distance (2.28 Å).", "A spectrum is unlikely to show the adiabatic value, since that form is so unlike the neutral, and a barrier may lie between them.", "In the search's def2-SVP, the lowest form with the neutral's bonds is a doublet 0.1 eV higher, which may not be a minimum."]}, "attachment": {"vertical_electron_affinity": {"eV": {"ωB97M-V": 0.46, "PBE0-D3(BJ)": 0.48, "r²SCAN-D4": 0.56, "B2GP-PLYP-D3(BJ)": 0.35}, "agreement": "They agree on its sign, and span 0.21 eV (46% of ωB97M-V's).", "of_which_eV": {"spin–orbit": 0.0}}, "adiabatic_electron_affinity": {"eV": {"ωB97M-V": 0.77, "PBE0-D3(BJ)": 0.76, "r²SCAN-D4": 0.85, "B2GP-PLYP-D3(BJ)": 0.61}, "agreement": "They agree on its sign, and span 0.24 eV (31% of ωB97M-V's).", "of_which_eV": {"zero-point": 0.11, "spin–orbit": 0.0}}, "anion's_vertical_detachment_energy": {"eV": {"ωB97M-V": 0.77, "PBE0-D3(BJ)": 0.75, "r²SCAN-D4": 0.81, "B2GP-PLYP-D3(BJ)": 0.61}, "agreement": "They agree on its sign, and span 0.20 eV (26% of ωB97M-V's).", "of_which_eV": {"spin–orbit": 0.0}}, "the_ion's_relaxation_from_the_neutral's_structure_in_ωB97M-V_eV": -0.19, "the_extra_electron's_orbital_in_the_relaxed_anion_in_ωB97M-V": {"percent_on": {"Sc 3d": 64, "C 2p": 12, "Sc 4s": 10, "beyond the free atoms' filled and partly filled shells": 13}, "rms_radius_Å": 1.7, "without_that_electron_it_is_a": "singlet"}}, "breaking": {"a_threshold_is": "The least energy that an electron has to bring, for two parts at rest in their lowest forms. An ion can appear later than that, since no barrier or rate of breaking is calculated, and attachment happens only at the molecule's resonances, which aren't calculated either. A negative threshold means that the step gives out energy. To break a bond into neutrals or an ion pair, an electron usually has to excite the molecule first, which can take several eV more than the energy given. Only the breaks that are listed were calculated, and another, such as one within a ligand or the loss of H2 or HX, may need less.", "breaks": [{"parts": [{"species": "ScCp(SiH3)", "name": "(cyclopentadienyl)(silyl)scandium", "spins": {"ScCp(SiH3)": "doublet", "ScCp(SiH3)⁺": "singlet", "ScCp(SiH3)⁻": "triplet"}, "in_ωB97M-V_eV": {"adiabatic ionisation energy": 6.09, "adiabatic electron affinity": 0.57}}, {"species": "Cp", "name": "cyclopentadienyl radical", "spins": {"Cp": "doublet", "Cp⁺": "triplet", "Cp⁻": "singlet"}, "in_ωB97M-V_eV": {"adiabatic ionisation energy": 8.32, "adiabatic electron affinity": 1.78}}], "thresholds": [{"bond dissociation energy at 0 K": "ScCp2(SiH3) → ScCp(SiH3) + Cp", "eV": {"ωB97M-V": 4.39, "PBE0-D3(BJ)": 4.38, "r²SCAN-D4": 4.41, "B2GP-PLYP-D3(BJ)": 4.73}, "agreement": "They agree on its sign, and span 0.35 eV (8% of ωB97M-V's).", "of_which_eV": {"zero-point": -0.24, "spin–orbit": 0.0}}, {"dissociative ionisation": "e⁻ + ScCp2(SiH3) → ScCp(SiH3)⁺ + Cp + 2 e⁻", "eV": {"ωB97M-V": 10.48, "PBE0-D3(BJ)": 10.38, "r²SCAN-D4": 10.32, "B2GP-PLYP-D3(BJ)": 10.69}, "agreement": "They agree on its sign, and span 0.37 eV (4% of ωB97M-V's).", "of_which_eV": {"zero-point": -0.16, "spin–orbit": 0.0}, "dissociation_energy_of_ScCp2(SiH3)⁺_into_these_in_ωB97M-V_eV": 3.43}, {"dissociative ionisation": "e⁻ + ScCp2(SiH3) → ScCp(SiH3) + Cp⁺ + 2 e⁻", "eV": {"ωB97M-V": 12.7, "PBE0-D3(BJ)": 12.62, "r²SCAN-D4": 12.6, "B2GP-PLYP-D3(BJ)": 12.92}, "agreement": "They agree on its sign, and span 0.32 eV (3% of ωB97M-V's).", "of_which_eV": {"zero-point": -0.16, "spin–orbit": 0.0}, "dissociation_energy_of_ScCp2(SiH3)⁺_into_these_in_ωB97M-V_eV": 5.65}, {"dissociative attachment": "e⁻ + ScCp2(SiH3) → ScCp(SiH3)⁻ + Cp", "eV": {"ωB97M-V": 3.82, "PBE0-D3(BJ)": 3.63, "r²SCAN-D4": 3.51, "B2GP-PLYP-D3(BJ)": 4.11}, "agreement": "They agree on its sign, and span 0.60 eV (16% of ωB97M-V's).", "of_which_eV": {"zero-point": -0.26, "spin–orbit": 0.0}, "dissociation_energy_of_ScCp2(SiH3)⁻_into_these_in_ωB97M-V_eV": 4.58}, {"dissociative attachment": "e⁻ + ScCp2(SiH3) → ScCp(SiH3) + Cp⁻", "eV": {"ωB97M-V": 2.6, "PBE0-D3(BJ)": 2.64, "r²SCAN-D4": 2.72, "B2GP-PLYP-D3(BJ)": 2.89}, "agreement": "They agree on its sign, and span 0.29 eV (11% of ωB97M-V's).", "of_which_eV": {"zero-point": -0.24, "spin–orbit": 0.0}, "dissociation_energy_of_ScCp2(SiH3)⁻_into_these_in_ωB97M-V_eV": 3.37}, {"ion pair": "e⁻ + ScCp2(SiH3) → ScCp(SiH3)⁺ + Cp⁻ + e⁻", "eV": {"ωB97M-V": 8.7, "PBE0-D3(BJ)": 8.65, "r²SCAN-D4": 8.63, "B2GP-PLYP-D3(BJ)": 8.85}, "agreement": "They agree on its sign, and span 0.22 eV (3% of ωB97M-V's).", "of_which_eV": {"zero-point": -0.16, "spin–orbit": 0.0}}]}, {"parts": [{"species": "ScCp2", "name": "bis(cyclopentadienyl)scandium", "spins": {"ScCp2": "doublet", "ScCp2⁺": "singlet", "ScCp2⁻": "triplet"}, "in_ωB97M-V_eV": {"adiabatic ionisation energy": 5.19, "adiabatic electron affinity": -0.15}}, {"species": "SiH3", "name": "silyl radical", "spins": {"SiH3": "doublet", "SiH3⁺": "singlet", "SiH3⁻": "singlet"}, "in_ωB97M-V_eV": {"adiabatic ionisation energy": 7.97, "adiabatic electron affinity": 1.45}}], "thresholds": [{"bond dissociation energy at 0 K": "ScCp2(SiH3) → ScCp2 + SiH3", "eV": {"ωB97M-V": 2.46, "PBE0-D3(BJ)": 2.42, "r²SCAN-D4": 2.34, "B2GP-PLYP-D3(BJ)": 2.61}, "agreement": "They agree on its sign, and span 0.27 eV (11% of ωB97M-V's).", "of_which_eV": {"zero-point": -0.15, "spin–orbit": 0.0}}, {"dissociative ionisation": "e⁻ + ScCp2(SiH3) → ScCp2⁺ + SiH3 + 2 e⁻", "eV": {"ωB97M-V": 7.65, "PBE0-D3(BJ)": 7.58, "r²SCAN-D4": 7.51, "B2GP-PLYP-D3(BJ)": 7.65}, "agreement": "They agree on its sign, and span 0.14 eV (2% of ωB97M-V's).", "of_which_eV": {"zero-point": -0.06, "spin–orbit": 0.0}, "dissociation_energy_of_ScCp2(SiH3)⁺_into_these_in_ωB97M-V_eV": 0.6}, {"dissociative ionisation": "e⁻ + ScCp2(SiH3) → ScCp2 + SiH3⁺ + 2 e⁻", "eV": {"ωB97M-V": 10.44, "PBE0-D3(BJ)": 10.64, "r²SCAN-D4": 10.68, "B2GP-PLYP-D3(BJ)": 10.63}, "agreement": "They agree on its sign, and span 0.24 eV (2% of ωB97M-V's).", "of_which_eV": {"zero-point": -0.12, "spin–orbit": 0.0}, "dissociation_energy_of_ScCp2(SiH3)⁺_into_these_in_ωB97M-V_eV": 3.39}, {"dissociative attachment": "e⁻ + ScCp2(SiH3) → ScCp2⁻ + SiH3", "eV": {"ωB97M-V": 2.61, "PBE0-D3(BJ)": 2.34, "r²SCAN-D4": 2.12, "B2GP-PLYP-D3(BJ)": 2.67}, "agreement": "They agree on its sign, and span 0.55 eV (21% of ωB97M-V's).", "of_which_eV": {"zero-point": -0.15, "spin–orbit": 0.0}, "dissociation_energy_of_ScCp2(SiH3)⁻_into_these_in_ωB97M-V_eV": 3.38}, {"dissociative attachment": "e⁻ + ScCp2(SiH3) → ScCp2 + SiH3⁻", "eV": {"ωB97M-V": 1.01, "PBE0-D3(BJ)": 1.1, "r²SCAN-D4": 1.07, "B2GP-PLYP-D3(BJ)": 1.37}, "agreement": "They agree on its sign, and span 0.36 eV (36% of ωB97M-V's).", "of_which_eV": {"zero-point": -0.2, "spin–orbit": 0.0}, "dissociation_energy_of_ScCp2(SiH3)⁻_into_these_in_ωB97M-V_eV": 1.78}, {"ion pair": "e⁻ + ScCp2(SiH3) → ScCp2⁺ + SiH3⁻ + e⁻", "eV": {"ωB97M-V": 6.21, "PBE0-D3(BJ)": 6.26, "r²SCAN-D4": 6.24, "B2GP-PLYP-D3(BJ)": 6.41}, "agreement": "They agree on its sign, and span 0.20 eV (3% of ωB97M-V's).", "of_which_eV": {"zero-point": -0.11, "spin–orbit": 0.0}}]}], "notes": ["In ωB97M-V the lowest dissociative ionisation here is e⁻ + ScCp2(SiH3) → ScCp2⁺ + SiH3 + 2 e⁻, at 7.65 eV. It's the lowest in the other methods too.", "In ωB97M-V the lowest dissociative attachment here is e⁻ + ScCp2(SiH3) → ScCp2 + SiH3⁻, at 1.01 eV. It's the lowest in the other methods too."]}, "structures": [{"species": "ScCp2(SiH3)", "spin": "singlet", "in_ωB97X-D3(BJ)": {"parts": [{"part": "Sc", "count": 1, "Hirshfeld_charge_e": 0.39}, {"part": "Cp", "count": 2, "distances_Å": {"Sc–C": [2.432, 2.436, 2.437, 2.444, 2.446]}, "Hirshfeld_charge_e": -0.04}, {"part": "SiH3", "count": 1, "distances_Å": {"Sc–Si": 2.691}, "Hirshfeld_charge_e": -0.31}], "angles_degrees": {"Cp–Sc–Cp": [141], "Cp–Sc–Si": [107, 111]}, "zero_point_energy_eV": 5.282, "atoms_Å": "Sc 0.000 0.000 0.000; C 2.318 0.375 0.631; C 1.848 -0.704 1.423; C 1.566 -1.794 0.560; C 1.860 -1.388 -0.766; C 2.327 -0.050 -0.723; H 2.622 1.355 0.997; H 1.725 -0.696 2.508; H 1.176 -2.768 0.852; H 1.730 -1.999 -1.659; H 2.637 0.552 -1.579; C -2.120 1.181 -0.256; C -1.704 1.362 1.088; C -0.507 2.121 1.083; C -0.180 2.412 -0.267; C -1.176 1.832 -1.091; H -3.013 0.651 -0.586; H -2.214 0.970 1.969; H 0.065 2.426 1.961; H 0.688 2.978 -0.607; H -1.209 1.867 -2.182; Si -1.671 -1.980 -0.729; H -2.864 -2.127 0.178; H -1.146 -3.382 -0.859; H -2.305 -1.713 -2.069"}}, {"species": "ScCp2(SiH3)⁺", "spin": "doublet", "⟨S²⟩_in_ωB97M-V": 0.75, "starts_relaxed": {"by the learned potential": 26, "by DFT": 3}, "in_ωB97X-D3(BJ)": {"parts": [{"part": "Sc", "count": 1, "Hirshfeld_charge_e": 0.45, "Hirshfeld_spin": 0.18}, {"part": "Cp", "count": 2, "distances_Å": {"Sc–C": [2.397, 2.398, 2.409, 2.413, 2.415]}, "Hirshfeld_charge_e": 0.13, "Hirshfeld_spin": 0.03}, {"part": "SiH3", "count": 1, "distances_Å": {"Sc–Si": 2.815}, "Hirshfeld_charge_e": 0.3, "Hirshfeld_spin": 0.75}], "angles_degrees": {"Cp–Sc–Cp": [143], "Cp–Sc–Si": [106, 107]}, "zero_point_energy_eV": 5.307, "atoms_Å": "Sc 0.000 0.000 0.000; C -1.342 1.960 -0.436; C -0.294 1.945 -1.397; C 0.935 2.092 -0.706; C 0.648 2.206 0.682; C -0.758 2.123 0.848; H -2.411 1.906 -0.648; H -0.414 1.867 -2.479; H 1.926 2.129 -1.159; H 1.379 2.351 1.478; H -1.297 2.190 1.795; C 0.393 -2.212 0.871; C 0.939 -2.179 -0.443; C 2.009 -1.244 -0.448; C 2.128 -0.707 0.859; C 1.128 -1.302 1.673; H -0.424 -2.851 1.210; H 0.641 -2.812 -1.279; H 2.641 -0.998 -1.302; H 2.868 0.023 1.185; H 0.966 -1.106 2.735; Si -1.915 -1.124 -1.731; H -1.957 -2.561 -2.061; H -2.073 -0.906 -0.241; H -2.818 -0.244 -2.496"}}, {"species": "ScCp2(SiH3)⁻", "spin": "doublet", "⟨S²⟩_in_ωB97M-V": 0.75, "starts_relaxed": {"by the learned potential": 26, "by DFT": 3}, "in_ωB97X-D3(BJ)": {"parts": [{"part": "Sc", "count": 1, "Hirshfeld_charge_e": 0.21, "Hirshfeld_spin": 0.72}, {"part": "Cp", "count": 1, "distances_Å": {"Sc–C": [2.455, 2.486, 2.486, 2.529, 2.53]}, "Hirshfeld_charge_e": -0.38, "Hirshfeld_spin": 0.13}, {"part": "Cp", "count": 1, "distances_Å": {"Sc–C": [2.465, 2.483, 2.492, 2.516, 2.522]}, "Hirshfeld_charge_e": -0.37, "Hirshfeld_spin": 0.13}, {"part": "SiH3", "count": 1, "distances_Å": {"Sc–Si": 2.805}, "Hirshfeld_charge_e": -0.46, "Hirshfeld_spin": 0.02}], "angles_degrees": {"Cp–Sc–Cp": [138], "Cp–Sc–Si": [110, 112]}, "zero_point_energy_eV": 5.172, "atoms_Å": "Sc 0.000 0.000 0.000; C 2.346 0.423 0.588; C 1.915 -0.614 1.462; C 1.680 -1.768 0.671; C 1.959 -1.449 -0.676; C 2.371 -0.092 -0.739; H 2.611 1.439 0.884; H 1.803 -0.541 2.545; H 1.292 -2.723 1.028; H 1.822 -2.118 -1.528; H 2.668 0.451 -1.637; C -2.099 1.277 -0.206; C -1.696 1.418 1.150; C -0.500 2.179 1.167; C -0.163 2.505 -0.169; C -1.148 1.948 -1.025; H -2.979 0.737 -0.558; H -2.213 1.011 2.020; H 0.084 2.433 2.054; H 0.723 3.056 -0.489; H -1.178 2.029 -2.112; Si -1.731 -2.067 -0.776; H -2.969 -2.255 0.088; H -1.286 -3.515 -0.915; H -2.408 -1.875 -2.127"}}], "notes_on_the_results": {"doubts": ["The methods disagree on the spin of ScCp(SiH3)⁻: the singlet is lower in B2GP-PLYP-D3(BJ), by up to 0.02 eV. The relaxed ScCp(SiH3)⁻ is taken as the triplet in every method.", "The singlet of ScCp2⁻ lies too close to its triplet to be sure of its spin."]}, "run_times": ["ωB97X-D3(BJ) relaxations of a neutral species, with its vibrations, and its single points in four functionals and with spin–orbit coupling, and its ions at that structure, its Hartree–Fock orbitals and its dipole in small fields, in PySCF, 2 runs (21 to 25 atoms): 1,344 to 2,132 s each on 16 vCPUs (AMD EPYC, Intel Xeon).", "search over the ions' shapes, conformers and spins, with the learned potential OrbMol-v2, 5 runs (4 to 25 atoms): 14 to 204 s each on 4 vCPUs (AMD EPYC).", "ωB97X-D3(BJ) relaxations of a cation, with its vibrations, and its single points in four functionals and with spin–orbit coupling, in PySCF, 2 runs (21 to 25 atoms): 1,073 to 2,471 s each on 16 vCPUs (AMD EPYC).", "ωB97X-D3(BJ) relaxations of an anion, with its vibrations, and its single points in four functionals and with spin–orbit coupling, in PySCF, 2 runs (21 to 25 atoms): 2,262 to 2,816 s each on 16 vCPUs (AMD EPYC).", "ωB97X-D3(BJ) relaxations of a cation, with its vibrations, and its single points in four functionals and with spin–orbit coupling, in PySCF, 2 runs (15 to 25 atoms): 1,124 to 1,917 s each on 8 vCPUs (AMD EPYC).", "search over shapes, conformers and spins, with the learned potential OrbMol-v2 (15 atoms): 28 s on 4 vCPUs (AMD EPYC).", "ωB97X-D3(BJ) relaxations of a neutral species, with its vibrations, and its single points in four functionals and with spin–orbit coupling, and its ions at that structure, its Hartree–Fock orbitals and its dipole in small fields, in PySCF (15 atoms): 1,405 s on 8 vCPUs (AMD EPYC).", "ωB97X-D3(BJ) relaxations of an anion, with its vibrations, and its single points in four functionals and with spin–orbit coupling, in PySCF (15 atoms): 2,402 s on 8 vCPUs (AMD EPYC).", "ωB97X-D3(BJ) relaxations of a neutral species, with its vibrations, and its single points in four functionals and with spin–orbit coupling, and its ions at that structure, its Hartree–Fock orbitals and its dipole in small fields, in PySCF, 2 runs (4 to 10 atoms): 38 to 519 s each on 4 vCPUs (AMD EPYC, Intel Xeon).", "ωB97X-D3(BJ) relaxations of a cation, with its vibrations, and its single points in four functionals and with spin–orbit coupling, in PySCF, 2 runs (4 to 10 atoms): 35 to 537 s each on 4 vCPUs (AMD EPYC).", "ωB97X-D3(BJ) relaxations of an anion, with its vibrations, and its single points in four functionals and with spin–orbit coupling, in PySCF, 2 runs (4 to 10 atoms): 55 to 441 s each on 4 vCPUs (AMD EPYC)."]}